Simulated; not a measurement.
{"formula": "Cu2InGaTe4", "space_group": "I-42m", "property": "orbital make-up of the electronic states", "method": {"name": "r²SCAN+rVV10, with Löwdin's projections of the states", "program": "our DFT code", "known_error": "In our tests on 61 crystals, our DFT code and VASP agreed within 0.05 eV on a centre and 1 point on a share nine times in ten, but another choice of orbitals often changes a share by 10 to 60% of itself, and typically moves a centre by 0.1 eV, or by 0.3 for an early metal's d and 0.7 for a metal's p."}, "notes": ["Our DFT code projects the states on free atoms' orbitals, made orthogonal by Löwdin's method, and our own script averages over energy, so counts and shares are approximate.", "A shell's centre is the mean energy of the middle 80% of its filled states, over all its element's atoms, and its marks are the means around their 10% and 90% points. Its count includes its share of the bonds, so a formally empty shell has one too.", "Energies are from the valence-band top, and states are counted down to −12 eV, or −17 for In 5s, In 5p, Ga 4s, Ga 4p, Te 5s and Te 5p. A shell may have gaps between its marks, so its centre is a mean and needn't be a level. Weight in a distant band can pull a mark far out, and the centre too.", "The shares of the highest filled and the lowest empty state are means over any states that are degenerate with them. Those within 0.3 eV can differ, since a flatter band nearby can outweigh that state.", "The rest of the states lies in shells that aren't named, such as most elements' outer s, or in no orbital, as between the atoms. Most metals' empty p shells aren't projected on, so their neighbours' counts and shares take in part of that weight.", "These states are calculated without spin–orbit coupling, which would split In 5p and Te 5p, and could mix or swap the make-up of the band edges.", "The remaining notes are on the crystal's structure and ground state.", "The ground state's two gaps alone don't show whether spin–orbit coupling has inverted the bands.", "r²SCAN+rVV10 puts Cu's and Ag's filled d levels too high, so such a compound's gap is typically 0.6 to 1.1 eV too narrow, and can close.", "With spin–orbit coupling a gap in r²SCAN+rVV10 is usually too narrow, unless the bands are inverted, so it needn't be nearer the real one than the gap without."], "values": {"filled_shells": {"Cu 3d": {"electrons_per_atom": 9.8, "centre_eV": -2.36, "lower_mark_eV": -3.6, "upper_mark_eV": -1.2}, "In 5s": {"electrons_per_atom": 1.2, "centre_eV": -6.48, "lower_mark_eV": -11.5, "upper_mark_eV": -3.2}, "In 5p": {"electrons_per_atom": 1.7, "centre_eV": null, "lower_mark_eV": null, "upper_mark_eV": -1.6}, "Ga 4s": {"electrons_per_atom": 1.2, "centre_eV": -7.5, "lower_mark_eV": -12.4, "upper_mark_eV": -3.7}, "Ga 4p": {"electrons_per_atom": 1.9, "centre_eV": null, "lower_mark_eV": null, "upper_mark_eV": -1.7}, "Te 5s": {"electrons_per_atom": 1.7, "centre_eV": -11.84, "lower_mark_eV": -12.6, "upper_mark_eV": -8.1}, "Te 5p": {"electrons_per_atom": 4.4, "centre_eV": -3.36, "lower_mark_eV": -5.9, "upper_mark_eV": -1.0}}, "shares_within_0.3_eV_of_the_valence_band_top_percent": {"Te 5p": 63, "Cu 3d": 31, "Ga 4p": 1, "In 5p": 1, "Te 5s": 1, "the rest": 3}, "shares_within_0.3_eV_of_the_conduction_band_bottom_percent": {"Te 5p": 31, "In 5s": 23, "Ga 4s": 16, "Te 5s": 12, "In 5p": 6, "Cu 3d": 5, "Ga 4p": 4, "the rest": 4}, "shares_of_the_highest_filled_state_percent": {"Te 5p": 68, "Cu 3d": 29, "the rest": 2}, "shares_of_the_lowest_empty_state_percent": {"Te 5p": 27, "In 5s": 24, "Ga 4s": 18, "Te 5s": 13, "In 5p": 6, "Cu 3d": 5, "Ga 4p": 4, "the rest": 3}}, "structure": {"cell": {"a": 6.108, "c": 12.147}, "sites": [["Cu", "4d", 0, 0.5, 0.25], ["In", "2a", 0, 0, 0], ["Ga", "2b", 0, 0, 0.5], ["Te", "8i", 0.2376, 0.2376, 0.3631]], "relaxed_in": "r²SCAN+rVV10", "starting_structure": "a calculated one from the Alexandria database"}, "ground_state": {"method": "r²SCAN+rVV10", "program": "our DFT code", "energy_above_hull_meV_per_atom": 4, "magnetic_order": "none"}, "notes_on_the_results": {"notes": ["Part of In 5p lies far down, among the s bands, which pull its lower mark down to −12.0 eV, and can pull its centre too, which comes out at −4.99 eV, so neither is given as a value.", "Part of Ga 4p lies far down, among the s bands, which pull its lower mark down to −11.9 eV, and can pull its centre too, which comes out at −5.29 eV, so neither is given as a value."]}, "run_times": {"this_property": ["Our DFT code, r²SCAN+rVV10 single point with density of states (8 atoms, 6×6×6 k-mesh, 10×10×10 k-mesh for the density of states): 19 s on 16 vCPUs (AMD EPYC)."]}}